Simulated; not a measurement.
{"formula": "C8H2Cu2N12O", "space_group": "C2/c", "property": "magnetic ground state among collinear orders", "method": {"name": "r²SCAN+rVV10", "program": "dft", "known_error": "On insulators without a U in our tests, it told rightly whether a magnet has a net moment or is an antiferromagnet in 124 of 135, missed measured ordered moments by 0.4 μB on average, and gave an order to 9 of 22 that really have none. Its competing phases and elements may have used any of our builds. Put on one zero, their energies agreed within 0.13 meV per atom in nine of ten, but about one magnetic run in fifty ended in another state."}, "notes": ["The moments are spins alone, and a site's is that within a sphere whose radius is about 0.4 of its atom's shortest bond.", "A label such as Cu1 counts that element's sites, in the structure's order.", "Without a U, the gap in r²SCAN+rVV10 of a compound with moments on an open d shell can be several times too narrow."], "caution": "Some of these results are doubtful; see the notes after them.", "structure": {"cell": {"a": 21.516, "b": 6.778, "c": 8.756, "beta": 99.92}, "sites": [["Cu", "4a", 0, 0, 0], ["Cu", "4c", 0.25, 0.25, 0], ["C", "8f", 0.0602, 0.3703, 0.1703], ["C", "8f", 0.1306, 0.4531, 0.8487], ["C", "8f", 0.1342, 0.0918, 0.4602], ["C", "8f", 0.2076, 0.1512, 0.3053], ["O", "4e", 0, 0.8665, 0.25], ["N", "8f", 0.0372, 0.2452, 0.0887], ["N", "8f", 0.0784, 0.4786, 0.7552], ["N", "8f", 0.0873, 0.1058, 0.5101], ["N", "8f", 0.1741, 0.4112, 0.9421], ["N", "8f", 0.1882, 0.0641, 0.4193], ["N", "8f", 0.2313, 0.2215, 0.2083], ["H", "8f", 0.0349, 0.2252, 0.7502]], "relaxed_in": "r²SCAN+rVV10", "starting_structure": "a measured one from the Crystallography Open Database"}, "values": {"magnetic_order": "ferromagnetic", "kind_of_order_is_decided_in_this_method": false, "net_moment_μB_per_formula_unit": 2.0, "magnetisation_T": 0.074, "site_moments_μB": {"Cu1": 0.72, "Cu2": 0.7, "N1": 0.04, "N3": 0.03, "N4": 0.03, "N6": 0.04}, "list_of_orders": [{"order": "spins opposed in half of the Cu1–Cu1 pairs at 4.38 Å, half of the Cu2–Cu2 pairs at 5.54 Å and half of the Cu1–Cu2 pairs at 5.64 Å", "energy_meV_per_magnetic_atom": 0.0}, {"order": "parallel spins", "energy_meV_per_magnetic_atom": 0}, {"order": "spins opposed in all of the Cu1–Cu1 pairs at 4.38 Å, half of the Cu2–Cu2 pairs at 5.54 Å and 1/4 of the Cu1–Cu2 pairs at 5.64 Å", "energy_meV_per_magnetic_atom": 0.1}]}, "ground_state": {"method": "r²SCAN+rVV10", "program": "dft", "energy_above_hull_meV_per_atom": 391}, "notes_on_the_results": {"notes": ["By their coarse meshes of k-points, the list's energies can be several meV off.", "The lowest orders that were compared lie within 1 meV per magnetic atom of each other, so in this method the crystal would order only below about 10 K, if at all, unless other pairs of spins couple more strongly.", "The magnetic order is undecided, since the lowest states are too close to rank with confidence. One of them has opposed spins and no net moment, and the values are for another.", "This is the lowest state found from 16 collinear starts. The list's distances and energies, per Cu, are from rougher runs with fewer k-points, on the structure relaxed from parallel spins. With the full k-points, and relaxed only where that promised a gain, the best other state lies within 0.1 meV per Cu of it. The gap depends on the order: in r²SCAN+rVV10 and on the same k-points, another state, with opposed spins and no net moment, has a gap that is 0.18 eV wider. In the rougher runs, an opposed order at +0.2 meV per Cu has a gap in r²SCAN+rVV10 that is 0.25 eV wider than parallel spins'. The list leaves out further states, from +0.1 up."]}}